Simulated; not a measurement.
{"formula": "C21H21OP", "space_group": "R3", "property": "orbital make-up of the electronic states", "method": {"name": "r²SCAN+rVV10, with Löwdin's projections of the states", "program": "our DFT code", "known_error": "In our tests on 61 crystals, our DFT code and VASP agreed within 0.05 eV on a centre and 1 point on a share nine times in ten, but another choice of orbitals often changes a share by 10 to 60% of itself, and typically moves a centre by 0.1 eV, or by 0.3 for an early metal's d and 0.7 for a metal's p."}, "notes": ["Our DFT code projects the states on free atoms' orbitals, made orthogonal by Löwdin's method, and our own script averages over energy, so counts and shares are approximate.", "A shell's centre is the mean energy of the middle 80% of its filled states, over all its element's atoms, and its marks are the means around their 10% and 90% points. Its count includes its share of the bonds, so a formally empty shell has one too.", "What a shell has below the lowest energy that is counted, as in the 2s bands of N, O and F, is left out, so its count can be short.", "Energies are from the valence-band top, and states are counted down to −12 eV. A shell may have gaps between its marks, so its centre is a mean and needn't be a level. Weight in a distant band can pull a mark far out, and the centre too.", "The shares of the highest filled and the lowest empty state are means over any states that are degenerate with them. Those within 0.3 eV can differ, since a flatter band nearby can outweigh that state.", "The rest of the states lies in shells that aren't named, such as most elements' outer s, or in no orbital, as between the atoms.", "The remaining notes are on the crystal's structure and ground state.", "In a crystal of molecules, the gap in r²SCAN+rVV10 was typically 35 to 45% narrower than by G₀W₀ in our tests."], "structure": {"cell": {"a": 16.261, "c": 5.424}, "sites": [["C", "9b", 0.0026, 0.483, 0], ["C", "9b", 0.0123, 0.5585, 0.6112], ["C", "9b", 0.0628, 0.1897, 0.0822], ["C", "9b", 0.0695, 0.2404, 0.296], ["C", "9b", 0.0963, 0.8649, 0.9068], ["C", "9b", 0.11, 0.0187, 0.0402], ["C", "9b", 0.1516, 0.7807, 0.1589], ["H", "9b", 0.0134, 0.2095, 0.4324], ["H", "9b", 0.064, 0.8711, 0.7381], ["H", "9b", 0.0833, 0.7313, 0.8069], ["H", "9b", 0.104, 0.0293, 0.843], ["H", "9b", 0.1504, 0.3694, 0.4994], ["H", "9b", 0.1669, 0.0846, 0.1185], ["H", "9b", 0.1618, 0.7203, 0.1872], ["P", "3a", 0, 0, 0.1806], ["O", "3a", 0, 0, 0.4563]], "relaxed_in": "r²SCAN+rVV10", "starting_structure": "a measured one from the Crystallography Open Database"}, "values": {"filled_shells": {"C 2p": {"electrons_per_atom": 3.0, "centre_eV": -4.16, "lower_mark_eV": -8.7, "upper_mark_eV": -0.5}, "H 1s": {"electrons_per_atom": 0.7, "centre_eV": -5.18, "lower_mark_eV": -9.2, "upper_mark_eV": -2.5}, "P 3p": {"electrons_per_atom": 1.7, "centre_eV": -4.62, "lower_mark_eV": -8.6, "upper_mark_eV": -1.9}, "O 2p": {"electrons_per_atom": 5.0, "centre_eV": -2.04, "lower_mark_eV": -4.7, "upper_mark_eV": -0.6}}, "shares_within_0.3_eV_of_the_valence_band_top_percent": {"C 2p": 83, "O 2p": 11, "H 1s": 3, "P 3p": 2, "the rest": 2}, "shares_within_0.3_eV_of_the_conduction_band_bottom_percent": {"C 2p": 86, "H 1s": 3, "P 3p": 1, "the rest": 9}, "shares_of_the_highest_filled_state_percent": {"C 2p": 81, "O 2p": 13, "H 1s": 2, "P 3p": 2, "the rest": 2}, "shares_of_the_lowest_empty_state_percent": {"C 2p": 80, "H 1s": 6, "P 3p": 3, "O 2p": 1, "the rest": 11}}, "ground_state": {"method": "r²SCAN+rVV10", "program": "our DFT code", "energy_above_hull_meV_per_atom": 124, "magnetic_order": "none"}, "notes_on_the_results": {"notes": ["The remaining notes are on the crystal's structure and ground state.", "Its volume ends 6% smaller than in the measured structure from which it began. The calculation leaves out thermal and zero-point expansion."]}, "run_times": {"this_property": ["Our DFT code, r²SCAN+rVV10 single point with density of states (44 atoms, 5×5×5 k-mesh, 11×11×11 k-mesh for the density of states): 1.7 min on 16 vCPUs (AMD EPYC)."]}}